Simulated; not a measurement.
{"formula": "K2FeF5", "space_group": "Pnma", "property": "altermagnetism and spin splitting", "method": {"name": "r²SCAN+U (U = 2.5 eV on Fe)", "program": "dft", "known_error": "Its classing of a given order agreed with a second analysis for all 137 antiferromagnets in our tests, so it is as sure as the calculated order and structure."}, "notes": ["The remaining notes are on the crystal's structure and ground state.", "In our tests on five chlorides and bromides, the gap in r²SCAN with a U was up to 1.5 eV too narrow. We have tested no fluoride, whose gap may be several eV too narrow.", "r²SCAN+U can choose the wrong magnetic order, or give one to a crystal that really has none."], "structure": {"cell": {"a": 7.326, "b": 5.662, "c": 11.519}, "sites": [["K", "4c", 0.0171, 0.25, 0.223], ["K", "4c", 0.3417, 0.25, 0.9152], ["Fe", "4c", 0.3279, 0.25, 0.5632], ["F", "4a", 0, 0, 0], ["F", "4c", 0.2197, 0.25, 0.4098], ["F", "4c", 0.4761, 0.25, 0.6981], ["F", "8d", 0.1743, 0.0031, 0.6151]], "relaxed_in": "r²SCAN+U (U = 2.5 eV on Fe)", "starting_structure": "a measured one from the Crystallography Open Database"}, "values": {"is_altermagnet": false, "largest_spin_moment_within_a_sphere_μB": 4.02, "best_other_order_less_best_altermagnet_meV_per_magnetic_atom": -35}, "measured": ["Measured on K2FeF5 (Pna21): ordered moment 3 μB (for Fe, neutron diffraction).", "Measured on K2FeF5 (Pna21): ordered moment 3 μB (for Fe, extrapolated to 0 K)."], "ground_state": {"method": "r²SCAN+U", "program": "dft", "energy_above_hull_meV_per_atom": 0, "magnetic_order": "antiferromagnetic"}, "notes_on_the_results": {"notes": ["In the calculated order, spins are opposed in all of the Fe–Fe pairs at 4.06 Å and in half at 5.66 Å. The real crystal's pattern can be another.", "It isn't an altermagnet, since an inversion takes one spin's atoms to the other's, which makes the two spins' bands the same at every k-point. Of the orders that were searched, the best altermagnet lies 35 meV per Fe higher. That compares the best order of each sort on the structure and k-points of the search's rougher runs, and so leaves out what each gains by relaxing."]}}